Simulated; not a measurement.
{"formula": "ZrRuAl5", "space_group": "P4/mmm", "property": "Mössbauer parameters", "of": {"nucleus": "99Ru"}, "method": {"name": "r²SCAN", "program": "dft", "known_error": "In our tests its isomer shifts missed 11 measured ones by 0.06 mm/s on average, of a range of 1.9."}, "notes": ["The parameters are for atoms at rest. Velocities are for the γ ray of 89.4 keV. The coupling is eQVzz, for the excited level's tabulated quadrupole moment Q of +231 mb (Stone, IAEA, INDC(NDS)-0833, 2021).", "The isomer shift is against Ru metal, from the density at the nucleus by a straight line that is fitted to the measured shifts of 11 sites. Four of those are complex ions, which we calculated in salts of our own choice. We haven't compared this nucleus's calculated couplings with measured ones."], "structure": {"cell": {"a": 4.173, "c": 6.799}, "sites": [["Zr", "1a", 0, 0, 0], ["Ru", "1b", 0, 0, 0.5], ["Al", "1c", 0.5, 0.5, 0], ["Al", "4i", 0, 0.5, 0.3017]], "relaxed_in": "r²SCAN", "starting_structure": "a calculated one from the Alexandria database"}, "values": {"sites": {"Ru": {"isomer_shift_mm_per_s": -0.2, "quadrupole_coupling_mm_per_s": 0.0, "Vzz_1e21_V_per_m2": 0.064, "asymmetry": 0, "Vzz_axis": "along c"}}}, "ground_state": {"method": "r²SCAN", "program": "dft", "energy_above_hull_meV_per_atom": 41, "magnetic_order": "none"}, "notes_on_the_results": {"notes": ["By Löwdin's projections, Ru's d orbitals hold 7.81 electrons, and dxy + dx²−y² − (dxz + dyz)/2 − dz² is +0.07, with z along the axis of Vzz. These counts move charge from anions to cations, so they compare only between sites with like neighbours, and to about 0.03 electron. A positive imbalance makes Vzz more positive, but uneven p orbitals, which aren't counted, often outweigh it."]}, "run_times": {"this_property": ["r²SCAN single point with electric field gradients (7 atoms, 3,200 k-points): 8 s on 16 vCPUs (AMD EPYC).", "r²SCAN single point with electric field gradients (7 atoms, 1,536 k-points): 13 s on 4 vCPUs (AMD EPYC).", "r²SCAN single point (7 atoms, 720 k-points): 9 s on 4 vCPUs (AMD EPYC).", "Together these used 3.6 vCPU-minutes."]}}